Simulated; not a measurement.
{"formula": "AuIrF6", "space_group": "P-1", "property": "relaxed structure and formation energy", "method": {"name": "r²SCAN+rVV10", "program": "Our DFT code, and our DFT code for spin–orbit coupling, in r²SCAN's locally collinear form", "known_error": "On layered crystals in our tests, it missed measured formation enthalpies by 0.08 eV per atom and volumes by 1.9% on average; but in 131 F-rich crystals, r²SCAN+rVV10, mostly without a U, made every volume smaller than the measured one, by 6% on average. Its competing phases and elements may have used any of our builds. Put on one zero, their energies agreed within 0.13 meV per atom in nine of ten, but about one magnetic run in fifty ended in another state."}, "notes": ["A learned potential took the relaxation's first steps, and DFT finished it. No distortion of lower symmetry was looked for, except any that an order of spins or orbitals brings, so the crystal may be unstable against one.", "The values with spin–orbit coupling rest on a further run, with no atom moved and the spins started along c. All the others leave it out. In our tests on six compounds, our DFT code and VASP differed by 0.01 eV per atom on average in the coupling's effect on the formation energy.", "The hull is built from a list of measured and predicted phases of these elements, in the same method. Most of those were relaxed by a learned potential and then loosely by DFT, which in a few left the potential's cell as it was.", "In our tests the cohesive energies of 22 transition metals missed by 0.4 eV per atom on average, and a compound carries its elements' errors in proportion.", "A label such as F1 counts that element's sites, in the structure's order.", "The formation energy is relative to fcc Au, fcc Ir and F₂ molecules.", "Our list of phases has no other structure of this formula, so none was compared.", "Without a U, the gap in r²SCAN+rVV10 of a compound with moments on an open d shell can be several times too narrow.", "The magnetic orders were compared without spin–orbit coupling, which is strong on Ir, and can change which is lowest.", "r²SCAN+rVV10 can choose the wrong magnetic order, or give one to a crystal that really has none."], "caution": "Some of these results are doubtful; see the notes after them.", "structure": {"cell": {"a": 4.876, "b": 5.008, "c": 5.435, "alpha": 71.52, "beta": 74.35, "gamma": 60.97}, "sites": [["Au", "1a", 0, 0, 0], ["Ir", "1h", 0.5, 0.5, 0.5], ["F", "2i", 0.1154, 0.7444, 0.6984], ["F", "2i", 0.2485, 0.5508, 0.2458], ["F", "2i", 0.4751, 0.129, 0.7172]], "relaxed_in": "r²SCAN+rVV10", "before_relaxation": {"source": "a calculated one from the Alexandria database", "space_group": "C2/m", "cell": {"a": 5.393, "b": 8.613, "c": 5.47, "beta": 96.46}, "sites": [["Au", "2a", 0, 0, 0], ["Ir", "2d", 0, 0.5, 0.5], ["F", "4i", 0.2025, 0, 0.6713], ["F", "8j", 0.1613, 0.3511, 0.7304]]}}, "values": {"formation_energy_eV_per_atom": -1.4, "energy_above_hull_meV_per_atom": 41, "cohesive_energy_eV_per_atom": 3.49, "band_gap_eV": 0.46, "gap_is_direct": true, "least_direct_gap_eV": 0.46, "density_g_per_cm3": 7.67, "volume_Å3_per_atom": 13.62, "magnetic_order": "ferromagnetic", "kind_of_order_is_decided_in_this_method": false, "net_moment_μB_per_formula_unit": 2.0, "formation_energy_with_spin_orbit_eV_per_atom": -1.424, "band_gap_with_spin_orbit_eV": 0.52, "dimensions_of_bonding": 2, "is_polar": false, "nearest_neighbours_Å": {"Ir–F": 1.9, "Au–F": 2.15}, "neighbours": {"Au": "6 F (2 at 2.15, 2 at 2.19 and 2 at 2.65 Å) [AuF₄ square, angles 86 to 94°; 2 more F at 3.04 Å]", "Ir": "6 F (2 at 1.90, 2 at 1.92 and 2 at 1.97 Å) [IrF₆ octahedron, angles 85 to 95°]", "F1": "1 Ir at 1.92 Å and 1 Au at 2.19 Å (Ir–F–Au 135°)", "F2": "1 Ir at 1.97 Å and 1 Au at 2.15 Å (Ir–F–Au 122°)", "F3": "1 Ir at 1.90 Å and 1 Au at 2.65 Å (Ir–F–Au 134°)"}, "shortest_distances_of_other_pairs_Å": {"Au–Ir": 3.6}, "lowest_mixture_of_other_formulas": [{"formula": "IrF6", "space_group": "Pnma", "share_of_atoms": 0.875, "formation_energy_eV_per_atom": -1.646, "structure_is_from": "the Materials Project"}, {"formula": "Au", "share_of_atoms": 0.125}], "energy_above_that_mixture_meV_per_atom": 41}, "notes_on_the_results": {"notes": ["Opposed spins lay about as low or lower in the rougher runs, and that order may not have been relaxed in the structure by which parallel spins then gained, so the kind of order isn't decided.", "The crystal's relaxation began in space group C2/m with 8 atoms in the primitive cell, and didn't keep that symmetry.", "Through its 6 F, Au shares corners with 6 Ir. Through its 6 F, Ir shares corners with 6 Au.", "The strongest bonds, judged by their lengths, form layers, and the shortest contact between those is Au–F at 2.65 Å.", "The band gap is direct, at a point near k = (0.12, 0.25, −0.41). Both edges of the gap belong to the minority spin. The valence bands are as high at a point near k = (0.12, 0.48, −0.18), to within 0.01 eV. Here k is in the reciprocal axes of the conventional cell.", "Spin–orbit coupling changes the gap by at most a third, and on average narrows the direct gaps by under a third of the least one, so the bands are taken not to be inverted by it.", "The two runs' gaps are 0.52 eV with the coupling and 0.48 eV without it. The gap with the coupling is given as it stands, so its difference from the ground state's own gap includes the change of PAW data. The spins' common axis was held where it started, and another may be lower in energy.", "With spin–orbit coupling, Ir's spin density can point many ways within each atom, and r²SCAN has no unique form for that. The run with it takes the locally collinear form, which follows the spin's direction at each point. The gap and Ir's spin can depend strongly on that choice, and on the code. The projected form, which is our DFT code's default and takes only the spin along one axis, tends to give narrower gaps, and the multicollinear form wider ones. None is known to be the most accurate. We haven't tested this form's energies or densities of states against another code."]}, "run_times": {"relaxation_and_ground_state": ["The learned potential PET-MAD, first guess at the structure, which DFT may not use (8 atoms): 10 s on 4 vCPUs (Intel Xeon).", "Our DFT code, r²SCAN+rVV10 single point, 10 runs (8 atoms): from 6 s (128 k-points, light settings) to 29 s (144 k-points, spin-polarised, light settings) on 4 vCPUs, summing to 2.3 min.", "Our DFT code, r²SCAN+rVV10 single point, 19 runs (spin-polarised): from 6 s (16 atoms, 64 k-points, light settings) to 23 s (32 atoms, 48 k-points, light settings) on 16 vCPUs (AMD EPYC), summing to 3.7 min.", "Our DFT code, r²SCAN+rVV10 relaxation, 18 runs: from 10 s (16 atoms, 90 k-points, spin-polarised, 2 steps) to 3.6 min (32 atoms, 100 k-points, spin-polarised, 20 steps) on 16 vCPUs (AMD EPYC), summing to 16 min.", "Our DFT code, r²SCAN+rVV10 single point, 2 runs (8 atoms, spin-polarised, light settings): 18 s (128 k-points) and 21 s (144 k-points) on 4 vCPUs (AMD EPYC).", "Our DFT code, r²SCAN+rVV10 single point, 3 runs (spin-polarised, light settings): from 12 s (16 atoms, 64 k-points) to 39 s (32 atoms, 32 k-points) on 16 vCPUs (AMD EPYC), summing to 72 s.", "Our DFT code, r²SCAN+rVV10 single point with band energies, 3 runs (8 atoms, 378 k-points, spin-polarised): from 12 s (bands at 30 k-points) to 22 s (bands at 603 k-points) on 16 vCPUs, summing to 52 s.", "Our DFT code, r²SCAN+rVV10 single point with band energies (8 atoms, 120 k-points, bands at 23 k-points, spin-polarised): 28 s on 4 vCPUs (Intel Xeon).", "Our DFT code, r²SCAN+rVV10+SOC single point with band energies (8 atoms, 120 k-points, bands at 23 k-points, with a search for the band edges over many further k-points): 2.3 min on 4 vCPUs (Intel Xeon).", "Together these used 6.2 vCPU-hours."]}}